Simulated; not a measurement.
{"property": "XPS core-level shifts at a defect", "host": "SiGe, ordered as zinc blende (the real alloy is random)", "formula": "SiGe", "space_group": "F-43m", "defect": "Ga on a site of Si next to P on a site of Ge", "symbol": "Ga_Si–P_Ge(0)", "charge": 0, "series": ["Core-level shifts of Ga in SiGe, ordered as zinc blende (the real alloy is random)", "Core-level shifts of P in SiGe, ordered as zinc blende (the real alloy is random)", "Core-level shifts of the host's atoms around a guest on a site of Si next to P on a site of Ge in SiGe, ordered as zinc blende (the real alloy is random)"], "method": "Every value is calculated by DFT, and not measured, in the plane-wave PAW program VASP 6.6.1. The cell has 216 sites, on a lattice from r²SCAN in our DFT code, with one mean-value k-point, a cutoff of 410 eV, a finer grid for the density than usual and the PAW files Ga_d_GW, Ge_GW, P_GW and Si_GW. The Ge that gets a hole has Ge_d_GW instead, whose d shell is in the valence, both with the hole and without, but not in the relaxation or the table of atoms. The start is the lowest state of this charge in an earlier search of many sites, shapes and spins, in r²SCAN and HSE06. Its relaxation is in the meta-GGA r²SCAN, as a closed shell. That state's bonds, charges and core levels are used to choose at most three atoms, within 5.5 Å of the defect. On that structure, r²SCAN, the screened hybrid HSE06 and the GGA PBEsol give each one's binding energy as the difference of two total energies (ΔSCF), without and with a whole core hole. Its electron leaves the cell, the valence electrons relax, and the atoms and the other core electrons are held. The hole has no spin, and there is no spin–orbit coupling. Such an energy holds a constant of the PAW file, so only its shift is given, from a reference in the same supercell. Our own code aligns each cell with the perfect one by its far atoms' core levels, and takes out the potential of a charged defect's images, as Kumagai and Oba's point charges (Phys. Rev. B 89, 195205) in the crystal's calculated static permittivity. Bader charges are from critic2, with the smooth valence density summed in the whole density's basins, so they can differ from all-electron ones. The warm-ups start from neutral atoms' density, which in a charged cell draws a harmless warning from VASP's mixer (BRMIX).", "definitions": "A positive shift is to a higher binding energy. It's that between two peaks of one sample, with one Fermi level, in the limit of few defects. A defect that moves the Fermi level also moves all the peaks together, which isn't counted. A charged defect's own potential is counted, with no screening by free carriers or by a nearby defect of the other sign. The initial-state part is from the Kohn–Sham core level in the ground state, and the screening part is the rest, which is negative where the electrons screen the hole better than at the reference. The final state is the one that an SCF with a closed shell reached, and there are no satellites, widths or intensities. Few atoms lie beside a dilute defect, so a shift doesn't show that its peak could be seen. A small v is a vacancy.", "lab_check": "This method missed its lab check, whose mark was a mean miss of 25%. On 36 shifts of a host's atom with one or two known bonds changed, r²SCAN's mean miss was 0.63 eV, or 56% of the measured shifts' mean size (59% in HSE06 and 52% in PBEsol). Of the 34 that were measured at 0.3 eV or more, it gave 33 the right sign and 1 almost no shift, but it gave the smaller shift of Si–H in silicon the wrong sign. All are lines of O, C, Si, Ge or As, so no metal's line was checked, and none was measured at a lone defect in a bulk crystal. They are of the same bond at a surface, at an interface or in a film, where its strain, screening and charge differ. Our shift was too large in 13 of the 14 where our defect was charged (mostly O–H), and too small in 15 of the 22 where it was neutral. On 6 shifts between two forms of a guest, mostly in heavily doped or implanted samples, r²SCAN's mean miss was 2.55 eV (89%), with every sign right. Most of that miss is from two shifts in SiO₂ between forms of opposite charge, which it made about 2.5 times too large.", "known_error": "In our tests in r²SCAN, a cell about twice as large moved 35 shifts at 16 charged defects by a mean 0.02 eV (1.5% of their mean size) and at most 0.08, and 12 shifts at 6 neutral ones by a mean 0.04 eV (6%) and at most 0.15, at a deep defect in silicon. A cutoff of 600 eV with harder PAW files for the light elements moved 20 shifts by a mean 0.01 eV (0.7%). Like atoms' core levels in the perfect cells differ by up to 0.04 eV, and mostly by under 0.01, so a shift of under 0.1 eV means little. Searching 61 defects again, with three times the random moves, found a lower state at 7 of their 183 stable charges (4%).", "notes": ["With one k-point, atoms that should be alike beside a deep defect in silicon can differ in their places and shifts, and the most shifted of them is the one given. This host's narrow gap probably gives it the same error.", "In our tests on a few gas molecules, the frozen core of this PAW file for P made P 2p shifts about 8% larger than all-electron ΔSCF's in PySCF."], "lines": [{"line": "Ga 2p", "atom": "Ga1", "which": "the defect's own Ga", "neighbours_in_r²SCAN": "3 Ge at 2.42 to 2.43 Å and 1 P at 2.44 Å", "against": "the line of Ga_Si(-1) in the same crystal", "shift_eV": {"r²SCAN": 0.66, "HSE06": 0.67, "PBEsol": 0.6}, "agreement_between_methods": "The three methods agree on the sign. They span 0.07 eV, or 11% of their mean size.", "parts_in_r²SCAN_eV": {"initial_state": 0.58, "screening": 0.08}, "alignment_and_images_included_in_r²SCAN_eV": 0.19, "reference_sites_in_r²SCAN": [{"neighbours": "4 Ge at 2.41 to 2.42 Å"}]}, {"line": "P 2p", "atom": "P2", "which": "the defect's own P", "neighbours_in_r²SCAN": "3 Si at 2.33 Å and 1 Ga at 2.44 Å", "against": "the line of P_Ge(+1) in the same crystal", "shift_eV": {"r²SCAN": -0.67, "HSE06": -0.69, "PBEsol": -0.61}, "agreement_between_methods": "The three methods agree on the sign. They span 0.08 eV, or 12% of their mean size.", "parts_in_r²SCAN_eV": {"initial_state": -0.7, "screening": 0.03}, "alignment_and_images_included_in_r²SCAN_eV": -0.19, "reference_sites_in_r²SCAN": [{"neighbours": "4 Si at 2.36 Å"}]}, {"line": "Ge 2p", "atom": "Ge6", "which": "the Ge whose bonds the defect changes most, or one of several such, which is on or near a site of its own, 2.4 Å from the nearest part of the defect", "neighbours_in_r²SCAN": "3 Si at 2.38 to 2.40 Å and 1 Ga at 2.42 Å", "against": "the line of Ge in the perfect crystal", "shift_eV": {"r²SCAN": -0.32, "HSE06": -0.33, "PBEsol": -0.29}, "agreement_between_methods": "The three methods agree on the sign. They span 0.04 eV, or 13% of their mean size.", "parts_in_r²SCAN_eV": {"initial_state": -0.3, "screening": -0.02}, "alignment_and_images_included_in_r²SCAN_eV": 0.0, "reference_sites_in_r²SCAN": [{"neighbours": "4 Si at 2.40 Å", "Bader_charge_e": -0.35}]}], "structure_in_r²SCAN": {"shape": "One Ga lies on a 4-fold site of Si, with 3 Ge at 2.42 to 2.43 Å and 1 P at 2.44 Å. One P lies on a 4-fold site of Ge, with 3 Si at 2.33 Å and 1 Ga at 2.44 Å. Those two atoms are 2.44 Å apart.", "largest_force_eV_per_Å": 0.03, "triplet_above_the_closed_shell_at_this_structure_and_k_point_eV": 1.1, "nearest_and_most_shifted_atoms": {"columns": "atom, x, y and z (Å from the defect's middle), and initial-state shift (eV; Ga 2p, Ge 2p, P 2p and Si 2p) from its own site in the perfect crystal, or for one of the defect's own atoms from its reference. The initial-state shifts of Ge are rough here, with the d shell frozen, which has moved them by up to 0.6 eV, or more than their size", "rows": ["Ga1 0.704 0.704 0.704 +0.58", "P2 -0.704 -0.704 -0.704 -0.70", "Si3 0.665 -2.036 -2.035 +0.47", "Si4 -2.035 -2.036 0.665 +0.47", "Si5 -2.035 0.666 -2.035 +0.46", "Ge6 -0.697 2.103 2.105 -0.33", "Ge7 2.105 2.102 -0.697 -0.33", "Ge8 2.105 -0.698 2.105 -0.32", "Ge9 -0.685 -3.443 -3.443 +0.09", "Ge10 -3.443 -3.443 -0.685 +0.09", "Ge11 -3.443 -0.684 -3.443 +0.08", "Ge12 -3.419 -0.649 2.088 +0.11", "Ge13 2.088 -0.649 -3.419 +0.11", "Ge14 -0.648 2.088 -3.419 +0.10", "Ge15 -3.419 2.088 -0.648 +0.10", "Ge16 2.089 -3.420 -0.648 +0.10"]}, "references": {"Ga_Si(-1)": "One Ga lies on a 4-fold site of Si, with 4 Ge at 2.41 to 2.42 Å.", "P_Ge(+1)": "One P lies on a 4-fold site of Ge, with 4 Si at 2.36 Å."}, "primitive_cell_Å": ["2.7734 -2.7734 0.0000", "-2.7734 0.0000 -2.7734", "2.7734 2.7734 0.0000"], "supercell_matrix": [[3, 6, 3], [3, 0, 3], [3, 0, -3]], "nearest_image_Å": 16.6}, "run_times": ["r²SCAN relaxation in VASP, with core levels and a triplet's single point, 3 runs (216 atoms): 1,238 to 1,611 s each on 16 vCPUs (AMD EPYC).", "r²SCAN relaxation of the perfect cell in VASP, with core levels (216 atoms): 697 s on 16 vCPUs (AMD EPYC).", "r²SCAN single point in VASP, and its Bader charges in critic2, 4 runs (216 atoms): 804 to 1,056 s each on 16 vCPUs (AMD EPYC).", "r²SCAN single points without a core hole and with each, in VASP, from a semilocal warm-up, 5 runs (216 atoms): 925 to 3,348 s each on 16 vCPUs (AMD EPYC, Intel Xeon).", "HSE06 single point without a core hole, in VASP, from a semilocal warm-up, 6 runs (216 atoms): 1,631 to 2,437 s each on 16 vCPUs (AMD EPYC, Intel Xeon).", "HSE06 single point with a core hole, in VASP, from a semilocal warm-up, 6 runs (216 atoms): 1,538 to 2,344 s each on 16 vCPUs (AMD EPYC, Intel Xeon).", "PBEsol single points without a core hole and with each, in VASP, from a semilocal warm-up, 5 runs (216 atoms): 280 to 987 s each on 16 vCPUs (AMD EPYC, Intel Xeon).", "PBEsol single point without a core hole, in VASP, from a semilocal warm-up (216 atoms): 227 s on 16 vCPUs (Intel Xeon)."]}